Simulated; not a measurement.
{"formula": "AgCoTe4", "space_group": "C2/m", "property": "electric field gradients and quadrupole couplings", "method": {"name": "r²SCAN+rVV10", "program": "dft", "known_error": "In our tests on 74 crystals, 83 quadrupole couplings of various elements lay typically 10% from the measured ones, and within 25% four times in five, though small ones can be far off."}, "notes": ["The gradients are for atoms at rest. Vzz is the tensor's principal value of largest size. A coupling is the size of eQVzz/h, for the isotope's tabulated quadrupole moment Q (Stone, IAEA, INDC(NDS)-0833, 2021). A site's number counts its element's sites in the structure's order.", "Spin–orbit coupling is left out, which can move the gradients at and beside Te. In our tests it moved some heavy elements' by next to nothing, and Bi's in Bi₂Se₃ by over half."], "caution": "Some of these results are doubtful; see the notes after them.", "values": {"sites": {"Ag": {"Vzz_1e21_V_per_m2": -10.2, "asymmetry": 0.01}, "Co": {"Vzz_1e21_V_per_m2": 0.76, "asymmetry": 0.47, "Vzz_axis": "towards a neighbouring Te", "isotope": "59Co", "quadrupole_coupling_size_MHz": 7.67, "highest_NQR_line_MHz": 1.61}, "Te1": {"Vzz_1e21_V_per_m2": 3.8, "asymmetry": 0.45}, "Te2": {"Vzz_1e21_V_per_m2": -36.4, "asymmetry": 0.45}}}, "structure": {"cell": {"a": 12.588, "b": 3.915, "c": 7.344, "beta": 124.35}, "sites": [["Ag", "2a", 0, 0, 0], ["Co", "2d", 0, 0.5, 0.5], ["Te", "4i", 0.1168, 0, 0.777], ["Te", "4i", 0.3569, 0, 0.6367]], "relaxed_in": "r²SCAN+rVV10", "starting_structure": "a calculated one from the Alexandria database"}, "ground_state": {"method": "r²SCAN+rVV10", "program": "dft", "energy_above_hull_meV_per_atom": 40, "magnetic_order": "none"}, "notes_on_the_results": {"notes": ["By Löwdin's projections, Co's d orbitals hold 7.98 electrons, and dxy + dx²−y² − (dxz + dyz)/2 − dz² is +0.04, with z along the axis of Vzz. These counts move charge from anions to cations, so they compare only between sites with like neighbours, and to about 0.03 electron. A positive imbalance makes Vzz more positive, but uneven p orbitals, which aren't counted, often outweigh it.", "At Ag, Te1 and Te2, a coarser mesh of k-points may change the gradient by up to a quarter, or by 0.04 × 10²¹ V/m² where it is small."]}, "run_times": {"this_property": ["r²SCAN+rVV10 single point with electric field gradients, 2 runs (6 atoms): 17 s (1,296 k-points) and 29 s (2,904 k-points) on 16 vCPUs (AMD EPYC).", "r²SCAN+rVV10 single point (6 atoms, 640 k-points): 15 s on 16 vCPUs (AMD EPYC).", "Together these used 16 vCPU-minutes."]}}